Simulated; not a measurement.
{"formula": "InAlP2", "space_group": "I-42d", "property": "core-level shift in X-ray photoemission", "of": {"line": "P 2p", "reference": "CoP, in space group 62"}, "method": {"name": "r²SCAN without spin–orbit coupling, with a core electron taken out of one atom in a supercell of 64 atoms, and the valence electrons relaxed (ΔSCF). Our own script subtracts the reference crystal's result", "program": "VASP 6.6.1, with our DFT code and pydefect 0.10.1 for a charged supercell's images", "known_error": "In our tests on 31 lines of mostly covalent crystals with a gap and no oxygen or halogen, it missed the measured shifts by 0.3 eV on average, usually too high, and by about 0.9 in diamond, AlN and ZnS, while in ionic oxides most shifts were about 1 eV too high."}, "notes": ["The hole leaves the supercell charged. The screening part includes a correction of +0.22 eV for its periodic images, with the electrons' permittivity of 8.2 to 8.4 that our DFT code gives in r²SCAN.", "Counted from the valence band's top, as the known error's measurements of such crystals are too, a shift tells as much of that top as of the atom's charge. Counted from the Fermi level, as most spectra are, the line would lie higher by up to that top's real distance from the conduction band. The top is r²SCAN's, whose error differs between kinds of state, so a small shift between two crystals with unlike tops may be the functional's.", "A positive shift is a higher binding energy than the reference's. The initial-state part is from the level's depth in the ground state, and the screening part is positive where the hole is screened less well than in the reference. Satellites, vibrations and surfaces are left out.", "The level's depth is from the crystal's own cell, and the screening part from two runs of the supercell with the same settings, with the hole and without. There the hole's atom is a species of its own, and the others may have softer PAW files.", "The reference was calculated at its measured structure.", "The remaining notes are on the crystal's structure and ground state.", "The gap in r²SCAN is typically 20 to 30% too narrow, by our tests."], "structure": {"cell": {"a": 5.691, "c": 11.327}, "sites": [["In", "4a", 0, 0, 0], ["Al", "4b", 0, 0, 0.5], ["P", "8d", 0.2773, 0.25, 0.125]], "relaxed_in": "r²SCAN", "starting_structure": "a calculated one from the Alexandria database"}, "values": {"binding_energy_from_the_valence_band_top_eV": 127.38, "binding_energy_shift_eV": -2.12, "initial_state_part_eV": -2.67, "screening_part_eV": 0.55, "counted_from": "the valence band's top", "reference_counted_from": "the Fermi level"}, "ground_state": {"method": "r²SCAN", "program": "our DFT code", "energy_above_hull_meV_per_atom": 0, "magnetic_order": "none"}, "run_times": {"this_property": ["Our DFT code, r²SCAN DFPT permittivity and Born charges with their ground state (8 atoms, 5×5×5 k-mesh, 7×7×7 k-mesh for the density and further k-points of its own for the field's response): 20 s on 16 vCPUs (AMD EPYC).", "pydefect, image-charge correction: 2 s on 4 vCPUs (Intel Xeon).", "Its runs, timed or not, include those on its reference."]}}